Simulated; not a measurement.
{"material": "amorphous Ge₃₀Te₅₇Se₁₃", "family": "selector and phase-change alloys", "design": {"base": "Te", "second": "Se", "second_percent": 13, "third": "Ge", "third_percent": 30, "fourth": null, "fourth_percent": 0}, "nominal_atomic_percent": {"Ge": 30.0, "Se": 13.0, "Te": 57.0}, "method": "One cell of this glass, which learned potentials quenched from the melt and DFT then relaxed. One cell's values scatter about the glass's. The melts were cooled under a load, which was chosen to bring six trial glasses near their measured densities. So fast a quench leaves more disorder than a real glass has, and the composition may really crystallise or unmix. VASP then calculated the cells in r²SCAN+rVV10 at one k-point, without spin. A learned potential proposes how the ions follow a strain or a field, and directions in which it slides are pinned. That can leave one cell's modulus a fifth too high. The moduli are Voigt's averages, an upper bound. Neighbours are counted within 0.4 Å of the sum of their covalent radii but not across four-membered rings, and their means are over the atoms. The mean bond length averages each kind of bond's median. The formation energy is from the elements' crystals and molecules, with no correction. The electrons' responses are plain r²SCAN's. The spectrum is of independent electrons on a finer mesh, with the empty bands raised by HSE06's shift. Tauc's line is fitted where α is 100,000 to 400,000 per cm. The index is at 1550 nm, from that spectrum alone. The index leaves out the defects' absorption, below the Tauc gap or under 0.25 eV in r²SCAN. A nearly gapless cell's index can be a fifth from the others'.", "check_against_measurements": {"summary": "Against measurements on chalcogenide films and glasses, this method's mean error, and its root-mean-square error in a change, were: density 3% low and 4% (32 cases, and 1 with no value); Young's modulus 14% low and 20% (32 cases); index 7% high and 11% (18 cases); dielectric constant κ 4% high and 24% (8 cases, and 2 with no value); Tauc gap 22% low and 29% (27 cases). Over amorphous materials of all sorts, they were 1% high and 2% for 50 bond lengths, and 1% high and 13% for 53 coordination numbers. Between like materials the Tauc gap did no better than predicting no change. There were too few cases to judge dielectric constant κ. No formation energy or thermal conductivity was compared.", "properties": {"density": {"bar": "met", "least_change_taken_as_resolved": "10%"}, "Young's modulus": {"bar": "missed, with an error in a change of 20%, against a bar of 13% and 44% for predicting no change", "least_change_taken_as_resolved": "22%"}, "refractive index": {"bar": "missed, with an error in a change of 11%, against a bar of 3.5% and 22% for predicting no change", "least_change_taken_as_resolved": "13%"}, "mean bond length": {"bar": "missed, with an error in a change of 2.7% among films, against a bar of 2% and 22% for predicting no change", "least_change_taken_as_resolved": "4%"}, "mean coordination number": {"bar": "missed, with an error in a change of 13% (15% among films), against a bar of 10% and 69% for predicting no change", "least_change_taken_as_resolved": "17%"}}, "failed": {"Tauc gap, between like materials": "an error in a change of 29%, against a bar of 9% and 24% for predicting no change"}}, "atoms_in_the_cell": {"Ge": 30, "Se": 13, "Te": 57}, "density_g_per_cm3": 5.28, "youngs_modulus_gpa": 20.15, "mean_coordination": 2.62, "mean_bond_length_angstrom": 2.619, "formation_energy_ev_per_atom": 0.01, "bulk_modulus_gpa": 15.97, "shear_modulus_gpa": 7.812, "failures": [], "structure_from_the_learned_potential": {"cubic_cell_side_angstrom": 14.758, "positions_angstrom": {"Ge": [[9.592, 3.198, 11.321], [0.066, 10.492, 4.674], [14.239, 3.369, 0.286], [2.942, 4.967, 3.902], [2.021, 13.997, 8.186], [1.606, 3.209, 6.976], [11.653, 10.156, 1.684], [5.155, 10.049, 7.297], [12.92, 7.716, 10.051], [6.04, 2.832, 10.588], [6.034, 13.412, 8.633], [4.27, 11.855, 3.359], [11.848, 6.753, 13.225], [13.325, 9.247, 8.028], [0.349, 11.328, 2.261], [5.86, 3.691, 2.118], [3.552, 5.291, 9.321], [14.723, 14.758, 5.885], [11.878, 13.187, 4.302], [7.741, 11.847, 11.642], [11.264, 5.178, 2.017], [11.374, 10.599, 11.368], [2.49, 2.343, 14.211], [8.003, 1.87, 7.24], [6.275, 6.535, 7.997], [8.568, 6.729, 1.354], [0.815, 7.046, 6.472], [6.131, 9.632, 14.621], [8.801, 10.52, 8.444], [2.508, 8.261, 2.968]], "Se": [[5.205, 4.413, 7.778], [13.925, 14.271, 3.707], [10.314, 7.155, 2.945], [7.428, 9.899, 10.308], [2.588, 5.966, 1.802], [14.051, 7.15, 12.101], [4.368, 3.039, 3.861], [3.858, 3.817, 11.163], [10.74, 8.294, 11.074], [7.487, 13.927, 10.458], [0.855, 4.3, 4.797], [0.115, 8.149, 3.925], [5.816, 13.574, 3.92]], "Te": [[8.986, 0.508, 5.247], [7.245, 11.903, 6.765], [9.501, 4.626, 0.172], [2.868, 7.138, 12.956], [2.516, 9.524, 11.66], [14.693, 13.057, 11.246], [8.676, 8.844, 14.552], [5.524, 0.964, 7.6], [7.657, 4.923, 11.414], [10.155, 13.917, 2.471], [9.217, 11.379, 1.961], [13.093, 12.346, 0.928], [2.42, 12.99, 1.909], [11.072, 14.045, 6.631], [5.806, 11.918, 13.386], [7.566, 3.943, 5.641], [3.743, 12.386, 9.384], [5.432, 9.688, 2.376], [13.943, 10.45, 11.889], [0.962, 9.255, 0.711], [9.309, 1.147, 12.945], [13.745, 2.346, 6.83], [12.054, 10.573, 4.397], [13.531, 1.375, 9.419], [1.008, 5.255, 8.82], [12.248, 5.423, 8.922], [0.731, 3.626, 12.78], [8.711, 6.45, 8.891], [2.696, 10.934, 14.074], [6.107, 1.757, 13.203], [10.931, 11.854, 9.11], [13.573, 5.808, 0.968], [2.57, 0.201, 5.789], [3.254, 10.859, 5.519], [9.998, 2.127, 8.961], [14.533, 12.757, 7.561], [0.497, 14.219, 13.714], [6.385, 6.174, 2.654], [12.171, 1.827, 0.61], [7.753, 1.9, 2.133], [4.719, 3.871, 14.439], [11.919, 4.371, 11.799], [4.57, 7.685, 9.547], [1.228, 9.194, 8.074], [3.578, 6.97, 5.512], [3.207, 0.089, 13.16], [11.417, 3.252, 3.775], [6.391, 7.981, 5.777], [1.481, 1.209, 9.882], [5.583, 7.462, 13.324], [10.183, 4.631, 5.83], [1.315, 2.221, 1.75], [12.832, 6.95, 6.489], [6.092, 14.595, 1.528], [9.878, 11.819, 13.118], [9.436, 8.473, 6.926], [12.064, 0.555, 12.93]]}}, "structure_relaxed_by_dft": {"cubic_cell_side_angstrom": 14.882, "positions_angstrom": {"Ge": [[9.57, 3.411, 11.386], [0.008, 10.44, 4.719], [14.318, 3.407, 0.256], [2.713, 4.889, 3.96], [2.1, 14.156, 8.281], [1.617, 3.028, 6.911], [11.824, 10.126, 1.506], [5.232, 10.099, 7.338], [12.865, 7.806, 10.005], [6.201, 2.843, 10.749], [6.175, 13.586, 8.661], [4.248, 11.946, 3.522], [11.855, 6.994, 13.238], [13.369, 9.322, 7.963], [0.409, 11.411, 2.374], [5.846, 3.744, 2.217], [3.78, 5.238, 9.355], [14.806, 14.759, 5.92], [11.924, 13.147, 4.255], [7.864, 11.95, 11.65], [11.328, 5.17, 1.985], [11.514, 10.664, 11.481], [2.492, 2.38, 14.318], [8.169, 1.924, 7.219], [6.384, 6.746, 7.869], [8.626, 6.787, 1.392], [0.996, 6.951, 7.204], [5.122, 10.313, 14.637], [8.99, 10.634, 8.514], [2.681, 8.288, 3.18]], "Se": [[5.415, 4.522, 7.734], [14.025, 14.205, 3.742], [10.439, 7.162, 2.942], [7.537, 9.989, 10.329], [2.593, 6.007, 1.908], [14.073, 7.354, 12.069], [4.344, 3.098, 3.948], [3.91, 3.7, 11.144], [10.742, 8.373, 11.163], [7.707, 14.034, 10.425], [0.677, 3.982, 4.743], [0.148, 8.23, 3.546], [5.682, 13.739, 4.206]], "Te": [[9.088, 0.47, 5.211], [7.325, 11.961, 6.835], [9.458, 4.584, 0.252], [3.029, 7.293, 12.907], [2.608, 9.736, 11.776], [14.667, 13.213, 11.379], [8.628, 8.829, 14.72], [5.671, 1.047, 7.7], [7.596, 5.091, 11.521], [10.173, 13.861, 2.486], [9.339, 11.241, 1.827], [13.311, 12.38, 0.939], [2.441, 13.122, 2.046], [11.062, 13.963, 6.599], [5.992, 12.453, 13.353], [7.801, 4.045, 5.656], [3.879, 12.625, 9.504], [5.712, 10.175, 2.271], [14.113, 10.498, 11.949], [1.098, 9.243, 0.961], [9.253, 1.368, 13.052], [13.824, 2.236, 6.905], [12.14, 10.518, 4.264], [13.657, 1.375, 9.541], [1.159, 5.083, 9.067], [12.473, 5.406, 8.987], [0.756, 3.742, 12.923], [8.805, 6.645, 8.839], [2.634, 11.159, 14.198], [6.149, 1.895, 13.351], [11.092, 12.011, 9.261], [13.57, 5.85, 0.826], [2.532, 0.168, 5.809], [3.219, 10.924, 5.663], [10.022, 2.16, 9.097], [14.77, 12.84, 7.692], [0.63, 14.212, 13.846], [6.465, 6.192, 2.789], [12.396, 1.644, 0.544], [7.673, 1.838, 2.106], [4.696, 3.933, 14.619], [11.932, 4.537, 11.832], [4.782, 7.594, 9.779], [1.214, 9.196, 8.442], [3.183, 6.802, 5.744], [3.283, 0.121, 13.308], [11.586, 3.245, 3.732], [6.346, 8.234, 5.719], [1.494, 1.301, 9.919], [5.744, 7.968, 13.654], [10.468, 4.618, 5.832], [1.299, 2.242, 1.71], [13.351, 6.901, 6.473], [5.969, 14.636, 1.778], [9.946, 11.808, 13.201], [9.943, 8.578, 7.193], [11.94, 0.624, 12.934]]}}, "run_times": ["melt and quench on a learned NEP in LAMMPS, and an anneal on PET-MAD-S 1.6, 6 runs (100 atoms): 653 to 724 s each on 4 vCPUs (Intel Xeon).", "r²SCAN+rVV10 relaxation in VASP, 6 runs (100 atoms): 648 to 2,248 s each on 16 vCPUs (AMD EPYC, Intel Xeon).", "r²SCAN response to a field in VASP, 4 runs (100 atoms): 1,782 to 4,840 s each on 16 vCPUs (AMD EPYC, Intel Xeon).", "r²SCAN+rVV10 force constants in VASP, 4 runs (100 atoms): 585 to 818 s each on 16 vCPUs (AMD EPYC, Intel Xeon).", "r²SCAN+rVV10 elastic constants in VASP, 6 runs (100 atoms): 846 to 1,459 s each on 16 vCPUs (AMD EPYC, Intel Xeon).", "HSE06 levels in VASP, 4 runs (100 atoms): 175 to 241 s each on 16 vCPUs (AMD EPYC, Intel Xeon).", "r²SCAN optical spectrum in VASP, 4 runs (100 atoms): 531 to 990 s each on 16 vCPUs (AMD EPYC, Intel Xeon)."]}